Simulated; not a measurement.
{"formula": "CaMg2Au2Zn2", "space_group": "R-3m", "property": "orbital make-up of the electronic states", "method": {"name": "r²SCAN, with Löwdin's projections of the states", "program": "our DFT code", "known_error": "In our tests on 61 crystals, our DFT code and VASP agreed within 0.05 eV on a centre and 1 point on a share nine times in ten, but another choice of orbitals often changes a share by 10 to 60% of itself, and typically moves a centre by 0.1 eV, or by 0.3 for an early metal's d and 0.7 for a metal's p."}, "notes": ["Our DFT code projects the states on free atoms' orbitals, made orthogonal by Löwdin's method, and our own script averages over energy, so counts and shares are approximate.", "A shell's centre is the mean energy of the middle 80% of its filled states, over all its element's atoms, and its marks are the means around their 10% and 90% points. Its count includes its share of the bonds, so a formally empty shell has one too.", "In our tests against measurement (in arXiv:1505.05245 and arXiv:2007.11150), r²SCAN put the d states of Zn and Cd 1.6 to 3.2 eV too high.", "Energies are from the Fermi level, and states are counted down to −12 eV, or −17 for Zn 3d. A shell may have gaps between its marks, so its centre is a mean and needn't be a level. Weight in a distant band can pull a mark far out, and the centre too.", "Densities of states are of both spins, and are converged to about 5%, except beside narrow peaks and in dips. Those at the Fermi level are averaged over about 0.1 eV, so beside a steep edge they take in its tail.", "The empty d shell of Ca is projected on for the shares, and not for the counts.", "The d shell of Ca is wide enough to take in part of the neighbours' states, so its weight at the Fermi level can be too high.", "These states are calculated without spin–orbit coupling, which would split Au 5d."], "caution": "Some of these results are doubtful; see the notes after them.", "values": {"filled_shells": {"Au 5d": {"electrons_per_atom": 9.8, "centre_eV": -5.09, "lower_mark_eV": -6.1, "upper_mark_eV": -4.5}, "Zn 3d": {"electrons_per_atom": 10.0, "centre_eV": -7.48, "lower_mark_eV": -7.7, "upper_mark_eV": -6.8}}, "states_at_the_fermi_level_per_eV_per_atom": 0.41, "mean_states_per_eV_per_atom_in_ranges_from_the_fermi_level": {"−1.5 to 0 eV": 0.35, "−0.3 to 0 eV": 0.43, "0 to 0.3 eV": 0.42, "0 to 1.5 eV": 0.38}, "shares_at_the_fermi_level_percent": {"Ca 3d": 18, "Au 5d": 3, "the rest": 78}, "states_at_the_fermi_level_per_eV_per_atom_of_its_element": {"Ca 3d": 0.53, "Au 5d": 0.043, "Zn 3d": 0.006}}, "structure": {"cell": {"a": 4.488, "c": 24.463}, "sites": [["Ca", "3a", 0, 0, 0], ["Mg", "6c", 0, 0, 0.1329], ["Au", "6c", 0, 0, 0.2465], ["Zn", "6c", 0, 0, 0.4135]], "relaxed_in": "r²SCAN", "starting_structure": "a calculated one from the Alexandria database"}, "ground_state": {"method": "r²SCAN", "program": "our DFT code", "energy_above_hull_meV_per_atom": 28, "magnetic_order": "none"}, "notes_on_the_results": {"notes": ["Within 1.5 eV of the Fermi level the density of states, per eV and atom and averaged over about 0.1 eV, is highest (0.43) at +0.25 eV. Within 1.5 eV of the Fermi level it is lowest (0.28) at −1.30 eV.", "The rest of the states lies in shells that aren't named, such as most elements' outer s, or in no orbital, as between the atoms. At the Fermi level it is so large that the named shells are a poor description. Most metals' empty p shells aren't projected on, so their neighbours' counts and shares take in part of that weight."]}, "run_times": {"this_property": ["Our DFT code, r²SCAN single point with density of states, 2 runs (7 atoms, 9×9×9 k-mesh, 17×17×17 k-mesh for the density of states): 20 to 21 s each on 16 vCPUs (AMD EPYC).", "Of these, the runs added for the analysis of the shells (methods run: r²SCAN) used 5.6 vCPU-minutes.", "Of these, the runs added for the analysis of the Fermi level (methods run: r²SCAN) used 5.3 vCPU-minutes.", "A calculation may also rest on runs that weren't added for it."]}}